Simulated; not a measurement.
{"formula": "BaLa4Ti4O15", "space_group": "P-3c1", "property": "effective masses", "method": {"name": "r²SCAN without spin–orbit coupling or phonons, as the bare bands' conductivity masses, averaged over each edge's carriers at 300 K", "program": "The DFT code and BoltzTraP2 26.3.1", "known_error": "In our tests against HSE06 with spin–orbit coupling, r²SCAN's mean masses were 8% off for the electrons of 12 semiconductors and 13% off for the holes of nine, which were mostly too light."}, "notes": ["A carrier's mass is the harmonic mean over directions.", "The distance to the next band is the least at one k-point, among the states within 0.1 eV of the edge.", "Values are capped at 50 mₑ. A heavier mass is only rough, and the interpolation's noise can make it far too light.", "The remaining notes are on the crystal's structure and ground state.", "In a wide-gap oxide of Ti, V, Nb, Ta, Mo or W, the gap in r²SCAN is typically 0 to 15% below the measured edge of absorption, by our tests."], "values": {"electron_mass_mₑ": 2.9, "electron_masses_by_direction_mₑ": {"in the ab plane": 1.9, "along c": "over 50"}, "electron_density_of_states_mass_mₑ": 9.2, "effective_density_of_conduction_states_at_300_K_per_cm3": 7e+20, "conduction_bottom_at": "Γ", "distance_to_the_next_conduction_band_eV": 0.0, "hole_mass_mₑ": 2.9, "hole_masses_by_direction_mₑ": {"in the ab plane": 4.2, "along c": 1.8}, "hole_density_of_states_mass_mₑ": 7.1, "effective_density_of_valence_states_at_300_K_per_cm3": 4.7e+20, "valence_top_at": "Γ", "distance_to_the_next_valence_band_eV": 0.0}, "structure": {"cell": {"a": 5.586, "c": 22.044}, "sites": [["Ba", "2a", 0, 0, 0.25], ["La", "4d", "1/3", "2/3", 0.0401], ["La", "4d", "1/3", "2/3", 0.3579], ["Ti", "4c", 0, 0, 0.0889], ["Ti", "4d", "1/3", "2/3", 0.1977], ["O", "6f", 0.4764, 0, 0.25], ["O", "12g", 0.1054, 0.3392, 0.4476], ["O", "12g", 0.1161, 0.3423, 0.6471]], "relaxed_in": "r²SCAN", "starting_structure": "a calculated one from the Alexandria database"}, "ground_state": {"method": "r²SCAN", "program": "dft", "energy_above_hull_meV_per_atom": 20, "magnetic_order": "none"}, "notes_on_the_results": {"notes": ["Electrons, whose edge lies at Γ: 1.95 mₑ in the ab plane and 110 along c, with a harmonic mean of 2.90. Their density-of-states mass, with all bands and valleys, is 9.22 mₑ. At the edge's own wavevector, the next band lies 0.01 eV higher. Among the states within 0.1 eV of the edge, that vertical distance falls to zero.", "The remaining notes are on the crystal's structure and ground state.", "Another structure of this formula, one from the Materials Project in space group P3c1, lies 9 meV per atom below the crystal."]}, "run_times": {"this_property": ["r²SCAN single point with band energies, 6 runs (48 atoms, 16 k-points): from 22 s (bands at 19 k-points) to 4.1 min (bands at 254 k-points) on 16 vCPUs, summing to 12 min.", "BoltzTraP2, band interpolation and Boltzmann transport (48 atoms, 18 bands, 420 irreducible k-points): 19 s on 4 vCPUs (Intel Xeon).", "Together these used 3.1 vCPU-hours."]}}